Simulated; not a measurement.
{"formula": "Ba2Pd6PtSb", "space_group": "C2/m", "property": "Bader charges", "method": {"name": "r²SCAN, with Bader's analysis of the density", "program": "our DFT code", "known_error": "In our tests on over 100 crystals, our DFT code's and VASP's mean charges of an element differed by 0.01 e in the median, and by about 0.3 e at most, in perchlorates, where our DFT code's match a calculation with all the electrons."}, "notes": ["Sites are numbered by element in the order of the structure's list, and are given only where an element's atoms differ by 0.05 e or more.", "A Bader charge is not an oxidation state: in a salt it's usually smaller, and in an alloy it also counts how the atoms share the space.", "Our own script averages the atoms' charges, and gives any maximum of the density on a bond between two like atoms of a non-metal or metalloid to those atoms.", "Electrons between the atoms, as in an electride, count as an atom's unless the density has a maximum there.", "The values leave out spin–orbit coupling."], "structure": {"cell": {"a": 12.628, "b": 5.521, "c": 8.952, "beta": 133}, "sites": [["Ba", "4i", 0.2708, 0, 0.8135], ["Pd", "4i", 0.2481, 0, 0.3986], ["Pd", "8j", 0.0152, 0.2441, 0.2726], ["Pt", "2a", 0, 0, 0], ["Sb", "2d", 0, 0.5, 0.5]], "relaxed_in": "r²SCAN", "starting_structure": "a calculated one from the Alexandria database"}, "values": {"mean_charges_e": {"Ba": 1.35, "Pd": -0.38, "Pt": -0.7, "Sb": 0.31}, "charges_of_unlike_sites_e": {"Pd1": -0.31, "Pd2": -0.42}, "mean_basin_volumes_Å3": {"Ba": 26.3, "Pd": 21.2, "Pt": 25.1, "Sb": 23.3}}, "ground_state": {"method": "r²SCAN", "program": "our DFT code", "energy_above_hull_meV_per_atom": 51, "magnetic_order": "none"}, "run_times": {"this_property": ["Our DFT code, r²SCAN single point with Bader charges (10 atoms, 384 k-points): 17 s on 16 vCPUs (AMD EPYC)."]}}